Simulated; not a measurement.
{"formula": "NaTl2MoF6", "space_group": "Fm-3m", "property": "refractive index and optical absorption", "method": {"name": "r²SCAN+U by independent particles, moved to HSE06's gap, without excitons, local fields, phonons or spin–orbit coupling", "program": "dft", "known_error": "We have no test on magnets, and in our tests on 54 other crystals with direct gaps over 1.2 eV, it missed the refractive index measured below the gap by 3% on average."}, "notes": ["Spin–orbit coupling, which is left out, may change the gap and this spectrum.", "The onsets share the error of HSE06's gap. In our one test on a magnet of a 4d or 5d metal HSE06's gap was about 2 eV wider than the measured one, and in 44 magnetic insulators of 3d metals it missed by 0.7 eV on average.", "The remaining notes are on the crystal's structure and ground state.", "The gap in r²SCAN+U may be too narrow, but a U on Mo or W can also open a gap in a crystal that is really a metal.", "r²SCAN+U can choose the wrong magnetic order, or give one to a crystal that really has none."], "caution": "The crystal's structure or ground state is in some doubt; see the notes after the results.", "structure": {"cell": {"a": 8.615}, "sites": [["Na", "4a", 0, 0, 0], ["Tl", "8c", 0.25, 0.25, 0.25], ["Mo", "4b", 0.5, 0.5, 0.5], ["F", "24e", 0.2605, 0, 0]], "relaxed_in": "r²SCAN+U (U = 2.7 eV on Mo)", "starting_structure": "a measured one from the Crystallography Open Database"}, "values": {"refractive_index_at_long_wavelengths": 1.8, "electronic_permittivity": 3.23, "refractive_index_at_589_nm": 1.84, "abbe_number": 28, "onset_of_direct_absorption_at_1_per_μm_eV": 4.83, "onset_above_band_gap_eV": 1.87, "onset_of_direct_absorption_at_10_per_μm_eV": 5.08, "direct_absorption_at_589_nm_per_μm": 0, "efficiency_of_an_ideal_solar_cell_0.5_μm_thick_by_direct_absorption_percent": 0.3}, "ground_state": {"method": "r²SCAN+U", "program": "dft", "energy_above_hull_meV_per_atom": 0, "magnetic_order": "ferromagnetic", "kind_of_order_is_decided_in_this_method": false}, "notes_on_the_results": {"notes": ["Every transition is moved down by 0.06 eV, which makes the least direct gap 2.97 eV, as in HSE06. That is also its band gap.", "The transition across r²SCAN+U's least direct gap, at X, is forbidden or nearly so: its Kane energy 2|p|²/m is under 0.01 eV. The first transition at that point whose mean Kane energy is 1 eV or more lies 1.89 eV higher.", "Direct absorption that is under 1 per μm, but can still matter in a thick piece, begins at the least direct gap of 2.97 eV.", "Up to 10 eV, the mean ε₂, smoothed, has peaks of 4.0 at 7.5 eV and 5.8 at 8.5 eV.", "Sunlight (AM1.5G) offers 2.1 mA/cm² above the band gap of 2.97 eV, of which a film 500 nm thick on a mirror, with no reflection at its front, absorbs 0.1. With only the radiative loss of a perfect absorber with that gap, a film's efficiency would be 0.3%.", "In a magnet one shift for all transitions is crude, and those within an ion's own shell, which colour many such crystals, are missing. With Tl, spin–orbit coupling could lower the edge by as much as 1.2 eV. If p, d or f levels of Tl form a band edge, spin–orbit coupling mixes them, which can brighten a weak or forbidden transition, though not one that parity forbids.", "The remaining notes are on the crystal's structure and ground state.", "The magnetic order is undecided, since the lowest states are too close to rank with confidence."]}, "run_times": {"this_property": ["HSE06 single point with band energies (10 atoms, 3×3×3 k-mesh, bands at 3 k-points, spin-polarised): 14 s on 16 vCPUs (AMD EPYC).", "PBEsol+U single point (10 atoms, 16 k-points, spin-polarised): 3 s on 4 vCPUs (AMD EPYC).", "HSE06 single point (10 atoms, 3×3×3 k-mesh, spin-polarised): 12 s on 16 vCPUs (AMD EPYC).", "r²SCAN+U single point with independent-particle optics, 2 runs (10 atoms, 6×6×6 k-mesh, spin-polarised): 17 s (1 k-point for the optics, 23 empty bands) and 2.3 min (39 empty bands) on 4 vCPUs (AMD EPYC).", "Together these used 17 vCPU-minutes."]}}